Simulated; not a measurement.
{"formula": "MgCd2Se2S", "space_group": "Cmc2_1", "property": "point defect", "of": {"defect": "S vacancy"}, "method": {"name": "DD-RSH-CAM supercell at one k-point, with the atoms held where r²SCAN+rVV10 left them after a search in PBEsol, and corrected for its size", "program": "VASP 6.6.1, with our DFT code for the band gap and the permittivities, and pydefect 0.10.1 for the correction", "known_error": "Seven anion vacancies' levels were 0.2 eV from measured ones on average."}, "notes": ["Charges from +2 to 0 were calculated, in a supercell of 48 atoms whose images lie 10.0 Å apart. There, at one mean-value k-point, away from Γ, VASP relaxed seven defect structures with PBEsol, and then, with r²SCAN+rVV10, the best at each charge that the defect held. A relaxation stops, often at its first step in the second functional, once it is predicted to gain under 4 meV more in the first or 8 meV in the second, and that gain is counted. One that runs out of steps may have up to 50 meV left. The size correction (after Kumagai and Oba) uses a static permittivity of 8.1 to 8.7 by axis.", "The remaining notes are on the crystal's structure and ground state.", "The gap in r²SCAN+rVV10 is typically 20 to 30% too narrow, by our tests."], "caution": "Some of these results are doubtful; see the notes after them.", "values": {"host_band_gap_eV": 3.13, "stable_charges": [2, 0], "further_charges_may_be_stable": true, "transition_levels": [{"charges": "+2/0", "above_valence_band_eV": 1.78, "below_conduction_band_eV": 1.35}]}, "structure": {"cell": {"a": 12.679, "b": 7.286, "c": 6.844}, "sites": [["Mg", "4a", 0, 0.153, 0], ["Cd", "8b", 0.1608, 0.3266, 0.4818], ["Se", "8b", 0.1607, 0.327, 0.869], ["S", "4a", 0, 0.1538, 0.3571]], "relaxed_in": "r²SCAN+rVV10", "starting_structure": "a calculated one from the Alexandria database"}, "ground_state": {"method": "r²SCAN+rVV10", "program": "our DFT code", "energy_above_hull_meV_per_atom": 42, "magnetic_order": "none"}, "notes_on_the_results": {"notes": ["VASP then ran DD-RSH-CAM on three of the defect's structures and on the perfect cell, with the atoms held. Those are the states that were stable in r²SCAN or might become so, and the hybrid hasn't tested any other charge. The valence-band top is the perfect cell's highest level, moved by r²SCAN's step from its k-point to the true top, and the gap of 3.1 eV is DD-RSH-CAM's by our DFT code. DD-RSH-CAM's share of exact exchange falls from 100% at short range to 19% at long range, which is the inverse of the crystal's electronic permittivity, and is half way between at 0.4 Å.", "As the Fermi level rises through the gap, the defect's charge goes from +2 to 0. (+2/0) lies 1.78 eV above the valence-band top and 1.35 eV below the conduction-band bottom. It takes more than one electron at once (negative U), and there the charge +1 lies 0.34 eV higher. No negative state was found to be stable in the gap.", "Counting from the valence-band top, the study from r²SCAN+rVV10's energies, in HSE06's gap of 2.5 eV, has (+2/0) at 1.11 eV. That puts (+2/0) 1.35 eV below HSE06's conduction-band bottom.", "At a charge of +2, its 2 nearest Mg (at first 2.44 Å away) move about 0.7 Å outwards, and its 2 nearest Cd (at first 2.54 Å away) move about 0.65 Å outwards. At a charge of 0, its 2 nearest Mg (at first 2.44 Å away) move about 0.05 Å outwards, and its 2 nearest Cd (at first 2.54 Å away) move about 0.6 Å inwards.", "No run was made at a negative charge, since the search stops where PBEsol shows no level of the defect's own for more electrons, so such a state isn't ruled out."]}, "run_times": {"this_property": ["Our DFT code, r²SCAN DFPT permittivity and Born charges with their ground state (12 atoms, 60 k-points, 5×5×5 k-mesh for the density and further k-points of its own for the field's response): 70 s on 16 vCPUs (AMD EPYC).", "Our DFT code, RPA@r²SCAN dielectric matrix at one q-point with its ground state (12 atoms, 4 k-points, 1,319 empty bands, 150 eV screening cutoff): 55 s on 16 vCPUs (AMD EPYC).", "Our DFT code, DD-RSH-CAM single point (12 atoms, 36 k-points): 1.8 min on 16 vCPUs (AMD EPYC).", "Our DFT code, DD-RSH-CAM's screened stand-in single point with band energies (12 atoms, 36 k-points, bands at 1 k-point): 1.8 min on 16 vCPUs (AMD EPYC).", "Our DFT code, r²SCAN single point, 2 runs (12 atoms): 14 s (36 k-points) and 30 s (120 k-points) on 4 vCPUs (AMD EPYC).", "Our DFT code, r²SCAN single point with band energies, 2 runs (12 atoms, 36 k-points): 13 s (bands at 4 k-points) and 38 s (bands at 55 k-points) on 4 vCPUs (AMD EPYC).", "Our DFT code, HSE06 single point with band energies (12 atoms, 36 k-points, bands at 1 k-point): 86 s on 16 vCPUs (AMD EPYC).", "Our DFT code, r²SCAN single point with band energies (12 atoms, 64 k-points, bands at 4 k-points): 12 s on 4 vCPUs (AMD EPYC 9R45).", "Our DFT code, r²SCAN DFPT Γ-point phonons, permittivity and Born charges with their ground state (12 atoms, 60 k-points, 5×5×5 k-mesh for the density and further k-points of its own for the field's response): 7.2 min on 4 vCPUs (Intel Xeon 6975P-C).", "pydefect, finite-size charge corrections, 8 runs: 2 to 3 s each on 4 vCPUs (AMD EPYC), summing to 18 s.", "Its runs, timed or not, include those on the perfect crystal, and the semilocal search for the defect's structures."]}}